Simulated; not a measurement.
{"formula": "Ba4ZrTi3O12", "space_group": "I4mm", "property": "phonon spectrum", "method": {"name": "harmonic phonons by finite displacements in r²SCAN", "program": "Our DFT code for the forces and phonopy 4.13 for the interpolation, with our own scripts for the force constants and sums", "known_error": "In our tests of r²SCAN, 11 of 136 crystals with a measured structure had an imaginary mode, and in 7 crystals whose lowest mode was at 20i to 73i cm⁻¹, VASP's lay within 9 cm⁻¹ of it."}, "notes": ["The force constants are from frozen waves at 4 distinct wavevectors, on a superlattice that is at least 14 Å across.", "The LO–TO splitting is from Born charges and ε∞ found by perturbation theory in our DFT code with r²SCAN.", "The zone's boundary is listed only where a wave doubles the cell.", "The dispersion's lines are in the reciprocal axes of the conventional cell, and run from Γ up to the wave that doubles the primitive cell. A point with * is interpolated, which is least sure for the lowest branches, and can make a real mode imaginary. At ζ = 0 the longitudinal modes have their shift for that direction.", "A negative frequency is an imaginary one.", "Wavevectors q are in the reciprocal axes of the conventional cell.", "The remaining notes are on the crystal's structure and ground state.", "The gap in r²SCAN is typically 20 to 30% too narrow, by our tests."], "caution": "Some of these results are doubtful; see the notes after them.", "values": {"has_imaginary_modes": true, "most_imaginary_frequency_cm-1": -234, "most_imaginary_at": "Γ", "highest_frequency_cm-1": 794, "optical_frequencies_at_gamma_cm-1": [-234, -234, 93, 93, 94, 96, 98, 105, 109, 109, 111, 152, 161, 161, 161, 177, 180, 180, 186, 186, 220, 257, 258, 258, 268, 268, 272, 279, 279, 302, 322, 322, 325, 335, 342, 342, 348, 389, 390, 390, 416, 423, 423, 429, 429, 447, 457, 457, 461, 466, 488, 488, 544, 594, 708, 769, 775], "frequencies_at_zone_boundary_cm-1": {"q = (0, 0, 1)": [-231, -231, 96, 96, 100, 105, 106, 106, 126, 128, 128, 141, 144, 144, 150, 152, 152, 155, 159, 159, 176, 184, 184, 220, 231, 253, 253, 261, 261, 299, 299, 299, 304, 311, 315, 315, 332, 332, 336, 342, 381, 381, 400, 410, 410, 421, 428, 428, 437, 474, 476, 476, 513, 513, 532, 539, 667, 699, 737, 794], "q = (1/2, 0, 1/2)": [-228, 73, 77, 90, 93, 95, 102, 106, 106, 110, 114, 121, 125, 164, 174, 180, 195, 198, 207, 209, 212, 214, 216, 218, 221, 234, 245, 246, 261, 272, 283, 288, 303, 307, 313, 331, 337, 350, 354, 356, 371, 378, 383, 398, 413, 430, 435, 442, 460, 465, 471, 477, 481, 495, 568, 571, 697, 736, 752, 773], "q = (1/2, 1/2, 0)": [74, 75, 86, 91, 95, 98, 100, 106, 108, 111, 121, 126, 149, 154, 189, 190, 195, 197, 202, 207, 211, 216, 218, 225, 226, 237, 245, 247, 253, 267, 268, 299, 299, 307, 309, 336, 341, 346, 346, 361, 375, 381, 383, 388, 414, 424, 427, 440, 452, 456, 471, 475, 485, 513, 537, 588, 694, 714, 763, 780]}, "dispersion_cm-1": {"(ζ, 0, 0)": {"ζ = 0": [-234, 0, 0, 0, 11, 93, 93, 94, 96, 98, 105, 109, 109, 111, 152, 161, 161, 166, 177, 180, 182, 186, 220, 257, 257, 258, 268, 268, 272, 278, 279, 302, 322, 322, 325, 335, 340, 342, 348, 362, 389, 390, 411, 416, 423, 428, 429, 447, 455, 457, 460, 461, 466, 488, 544, 594, 685, 708, 769, 775], "ζ = 1/2*": [-230, 74, 76, 87, 96, 99, 99, 104, 112, 114, 115, 118, 119, 154, 161, 171, 172, 191, 195, 206, 208, 209, 218, 228, 230, 241, 253, 268, 270, 280, 280, 288, 296, 303, 316, 317, 337, 338, 352, 366, 368, 389, 392, 399, 416, 426, 436, 437, 445, 463, 474, 479, 485, 492, 538, 582, 691, 713, 749, 787], "ζ = 1": [-231, -231, 96, 96, 100, 105, 106, 106, 126, 128, 128, 141, 144, 144, 150, 152, 152, 155, 159, 159, 176, 184, 184, 220, 231, 253, 253, 261, 261, 299, 299, 299, 304, 311, 315, 315, 332, 332, 336, 342, 381, 381, 400, 410, 410, 421, 428, 428, 437, 474, 476, 476, 513, 513, 532, 539, 667, 699, 737, 794]}, "(ζ, ζ, 0)": {"ζ = 0": [-234, 0, 0, 0, 11, 93, 93, 94, 96, 98, 105, 109, 109, 111, 152, 161, 161, 166, 177, 180, 182, 186, 220, 257, 257, 258, 268, 268, 272, 278, 279, 302, 322, 322, 325, 335, 340, 342, 348, 362, 389, 390, 411, 416, 423, 428, 429, 447, 455, 457, 460, 461, 466, 488, 544, 594, 685, 708, 769, 775], "ζ = 1/4*": [-167, 55, 58, 86, 92, 95, 95, 97, 104, 106, 108, 113, 115, 137, 158, 165, 177, 182, 187, 189, 195, 210, 219, 234, 244, 244, 258, 259, 272, 277, 283, 297, 300, 314, 325, 332, 334, 345, 357, 374, 388, 391, 400, 402, 406, 412, 440, 443, 449, 452, 463, 474, 477, 498, 541, 592, 689, 712, 765, 778], "ζ = 1/2": [74, 75, 86, 91, 95, 98, 100, 106, 108, 111, 121, 126, 149, 154, 189, 190, 195, 197, 202, 207, 211, 216, 218, 225, 226, 237, 245, 247, 253, 267, 268, 299, 299, 307, 309, 336, 341, 346, 346, 361, 375, 381, 383, 388, 414, 424, 427, 440, 452, 456, 471, 475, 485, 513, 537, 588, 694, 714, 763, 780]}, "(0, 0, ζ)": {"ζ = 0": [-234, -234, 0, 0, 0, 93, 93, 94, 96, 98, 106, 109, 109, 111, 161, 161, 161, 177, 180, 180, 186, 186, 219, 220, 258, 258, 259, 268, 268, 272, 279, 279, 322, 322, 325, 335, 342, 342, 348, 386, 390, 390, 416, 423, 423, 429, 429, 446, 457, 457, 461, 464, 468, 488, 488, 594, 708, 721, 769, 775], "ζ = 1/2*": [-231, -231, 75, 75, 96, 96, 99, 101, 108, 112, 115, 116, 116, 117, 161, 161, 167, 187, 187, 193, 193, 205, 205, 219, 219, 222, 260, 271, 271, 282, 282, 286, 301, 301, 318, 332, 340, 342, 360, 360, 383, 383, 407, 418, 418, 422, 422, 437, 441, 471, 478, 478, 492, 492, 528, 576, 692, 742, 745, 782], "ζ = 1": [-231, -231, 96, 96, 100, 105, 106, 106, 126, 128, 128, 141, 144, 144, 150, 152, 152, 155, 159, 159, 176, 184, 184, 220, 231, 253, 253, 261, 261, 299, 299, 299, 304, 311, 315, 315, 332, 332, 336, 342, 381, 381, 400, 410, 410, 421, 428, 428, 437, 474, 476, 476, 513, 513, 532, 539, 667, 699, 737, 794]}}, "density_of_states": {"bin_width_cm-1": 40, "percent_of_modes": [0, 2, 15, 4, 11, 9, 8, 7, 8, 6, 8, 7, 4, 2, 2, 0, 0, 2, 2, 2], "percent_imaginary": 2.1}, "mean_frequency_cm-1": null, "zero_point_energy_meV_per_atom": null, "vibrational_entropy_J_per_K_mol_atoms": null, "isochoric_heat_capacity_J_per_K_mol_atoms": null}, "structure": {"cell": {"a": 8.073, "c": 8.209}, "sites": [["Ba", "8c", 0.2493, 0.2493, 0], ["Zr", "2a", 0, 0, 0.2525], ["Ti", "2a", 0, 0, 0.7505], ["Ti", "4b", 0, 0.5, 0.2376], ["O", "2a", 0, 0, -0.0004], ["O", "2a", 0, 0, 0.5147], ["O", "4b", 0, 0.5, 0.0163], ["O", "8d", 0.2496, 0, 0.7561], ["O", "8d", 0.2585, 0, 0.2594]], "relaxed_in": "r²SCAN", "starting_structure": "an ordered model of a disordered alloy, made by putting other elements into a structure from the Materials Project or the Crystallography Open Database and relaxing it with the learned potential PET-OMat"}, "ground_state": {"method": "r²SCAN", "program": "our DFT code", "energy_above_hull_meV_per_atom": 7, "magnetic_order": "none"}, "notes_on_the_results": {"notes": ["There are imaginary modes at 3 of the 4 wavevectors that were calculated. The lowest calculated mode is 234i cm⁻¹ at Γ. It has 58% of its kinetic energy on Ti and 42% on O, and moves the atoms mostly perpendicular to c. So the crystal would distort at 0 K, unless zero-point motion prevents it. Heat can make such a structure stable, which harmonic phonons can't show.", "The optical frequencies at Γ are without the shift of the longitudinal modes, which takes none above the highest.", "The sums over the modes don't count as values, since they need every mode to be real. With every imaginary mode, which is 2.1% of all, taken as a real one of the same size, the sums over the zone give a mean frequency of 307 cm⁻¹, a zero-point energy of 57.1 meV per atom, and at 298 K an entropy of 22.2 and a heat capacity of 20.3 J/(K·mol of atoms). The lowest gap in the spectrum runs from 594 to 667 cm⁻¹."]}, "run_times": {"this_property": ["Our DFT code, r²SCAN single point (20 atoms, 128 k-points): 33 s on 4 vCPUs (AMD EPYC).", "Our DFT code, r²SCAN single point, 90 runs: from 15 s (20 atoms, 128 k-points) to 83 s (40 atoms, 64 k-points) on 16 vCPUs, summing to 51 min.", "Our DFT code, r²SCAN DFPT permittivity and Born charges with their ground state (20 atoms, 4×4×4 k-mesh, further k-points of its own for the field's response): 14 s on 16 vCPUs (AMD EPYC).", "phonopy, phonon spectrum and thermal properties from given force constants (20 atoms): 3 s on 4 vCPUs (AMD EPYC).", "phonopy, phonon density of states from given force constants (20 atoms): 2 s on 4 vCPUs (Intel Xeon).", "phonopy, phonon dispersion from given force constants (20 atoms): 2 s on 4 vCPUs (Intel Xeon).", "Together these used 14 vCPU-hours."]}}